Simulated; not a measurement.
{"formula": "YAgSb2", "space_group": "P4/nmm", "property": "phonon-limited electrical resistivity", "method": {"name": "Harmonic phonons and their coupling to the electrons by linear response in PBEsol, with spin–orbit coupling, and then the Boltzmann equation, whose result our own script scales to the converged plasma energy", "program": "dft", "known_error": "In our tests on 16 heavy metals it gave 0.6 to 1.3 times the measured resistivities, and typically 0.85 times."}, "notes": ["The mesh of phonons stands for a supercell 12 Å wide. The electrons' smearing of 0.4 eV, with which the phonons were calculated, can hide a weak charge-density wave. For the sums over the Fermi surface, the phonons and their coupling were interpolated onto a much denser mesh.", "The resistivity that is given without an axis is the inverse of the conductivity's mean over directions, the mean free path is a mean too, and the plasma energy a root mean square.", "In our tests on 19 superconductors, which were without spin–orbit coupling, λ in PBEsol missed the value inferred from experiment by a factor of 1.4 on average.", "It's in PBEsol since the DFT code's linear response in r²SCAN doesn't take spin–orbit coupling."], "caution": "Some of these results are doubtful; see the notes after them.", "structure": {"origin_choice": 2, "cell": {"a": 4.289, "c": 10.705}, "sites": [["Y", "2c", 0.25, 0.25, 0.2675], ["Ag", "2a", 0.75, 0.25, 0], ["Sb", "2b", 0.75, 0.25, 0.5], ["Sb", "2c", 0.25, 0.25, 0.8197]], "relaxed_in": "r²SCAN", "starting_structure": "a calculated one from the Materials Project"}, "values": {"resistivity_300K_microohm_cm": 23, "resistivity_by_axis_300K_microohm_cm": {"a": 18, "c": 62}, "resistivity_rise_300K_percent_per_K": 0.35, "resistivity_77K_microohm_cm": 4.2, "resistivity_of_8nm_wire_along_best_of_three_axes_300K_microohm_cm": 42, "current_weighted_mean_free_path_300K_nm": 11, "drude_lifetime_300K_fs": 11, "electronic_thermal_conductivity_by_wiedemann_franz_300K_W_per_m_K": 32, "plasma_energy_eV": 4.3, "plasma_energy_by_axis_eV": {"a": 5.0, "c": 2.5}, "root_mean_square_fermi_speed_1e6_m_per_s": 0.76, "states_of_both_spins_at_fermi_level_per_eV_per_atom": 0.29, "electron_phonon_coupling_lambda": 0.32, "transport_electron_phonon_coupling": 0.38, "phonon_energy_below_which_half_of_the_transport_coupling_lies_meV": 15, "phonon_energy_below_which_half_of_the_resistivity_at_77K_lies_meV": 13}, "ground_state": {"method": "r²SCAN", "program": "dft", "energy_above_hull_meV_per_atom": 0, "magnetic_order": "none"}, "notes_on_the_results": {"notes": ["The values aren't for the structure given, but for the one to which it relaxes again in PBEsol without spin–orbit coupling, where its volume is 4.7% smaller and its cell's proportions change by 4%.", "In μΩ cm, the resistivity is 1207 times the transport coupling, λ_tr, over the square of the plasma energy in eV, times 0.97 for how fully 300 K excites the phonons, and times 0.97 for the rest: the current favours the states that scatter least, and the bands change within kT of the Fermi level. The rise with temperature and the value at 77 K are by Ziman's formula, which at 77 K lay 10 to 80% above the full Boltzmann equation in our tests.", "The wire is a square one along a, the best of three directions at right angles, whose walls scatter every electron diffusely. Wires in other directions may differ: in our two tests on cubic metals, they gave up to 7% more in NiAl, and about twice as much in ReO₃.", "The mean free path isn't scaled to the converged plasma energy, and its convergence with the mesh for the Fermi surface wasn't checked. With an eighth of the points on the mesh for the Fermi surface, the resistivity comes out 12% lower, and changes by up to 12% along single directions, and the wire's differs by 4%. The density of states on the mesh for the Fermi surface is 3% above the converged one, so λ is probably about as much too high. The figure that is given for the states at the Fermi level is the converged one, and not the mesh's. The phonons' own mesh wasn't refined. At q = (0, 0, 0.5), q = (0.5, 0, 0.5) and q = (0.5, 0.5, 0.5) in the reciprocal axes of the cell that is given, where a distortion would double the primitive cell, the phonons are merely interpolated, so an instability there could be missed."]}, "run_times": {"this_property": ["PBEsol single point, 2 runs (8 atoms): 5 s (64 k-points) and 10 s (486 k-points) on 4 vCPUs (AMD EPYC).", "PBEsol relaxation, 2 runs (8 atoms): 12 s (196 k-points, 6 steps) and 20 s (486 k-points, 5 steps) on 4 vCPUs (AMD EPYC).", "PBEsol+SOC DFPT electron–phonon coupling with its ground state, Boltzmann resistivity and Eliashberg equations (8 atoms, 216 k-points, 8-point q-mesh, 4,096-point fine k- and q-mesh): 41 min on 60 vCPUs (AMD EPYC).", "Together these used 41 vCPU-hours."]}}